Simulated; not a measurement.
{"formula": "C3H10CaCl2N2O4", "space_group": "P-1", "property": "band gap", "method": {"name": "HSE06, without phonons or spin–orbit coupling, but for the values that name the coupling", "program": "dft"}, "notes": ["Coordinates of k are in the reciprocal axes of the conventional cell."], "structure": {"cell": {"a": 5.812, "b": 7.642, "c": 11.436, "alpha": 72.19, "beta": 80.92, "gamma": 87.77}, "sites": [["Ca", "1a", 0, 0, 0], ["Ca", "1h", 0.5, 0.5, 0.5], ["C", "2i", 0.0362, 0.7211, 0.704], ["C", "2i", 0.1356, 0.1944, 0.2161], ["C", "2i", 0.2123, 0.5848, 0.7602], ["O", "2i", 0.0971, 0.1792, 0.115], ["O", "2i", 0.1913, 0.6359, 0.3966], ["O", "2i", 0.3149, 0.1011, 0.8382], ["O", "2i", 0.3329, 0.5063, 0.6913], ["N", "2i", 0.2397, 0.5529, 0.8773], ["N", "2i", 0.3278, 0.1315, 0.2626], ["H", "2i", 0.0553, 0.3424, 0.3492], ["H", "2i", 0.0469, 0.696, 0.4189], ["H", "2i", 0.1372, 0.8361, 0.6348], ["H", "2i", 0.1489, 0.6245, 0.9302], ["H", "2i", 0.2102, 0.6626, 0.3064], ["H", "2i", 0.2907, 0.1531, 0.7517], ["H", "2i", 0.3483, 0.1348, 0.3484], ["H", "2i", 0.369, 0.4677, 0.9095], ["H", "2i", 0.4476, 0.0646, 0.2172], ["H", "2i", 0.4373, 0.1766, 0.8496], ["Cl", "2i", 0.2681, 0.7126, 0.1096], ["Cl", "2i", 0.2835, 0.1664, 0.5562]], "relaxed_in": "r²SCAN+rVV10", "starting_structure": "a measured one from the Crystallography Open Database"}, "values": {"band_gap_eV": 6.68, "gap_type": "direct", "valence_top_at": "zone-boundary point k = (0.5, −0.5, 0)", "conduction_bottom_at": "zone-boundary point k = (0.5, −0.5, 0)", "least_direct_gap_eV": 6.68, "band_gap_with_spin_orbit_eV": 6.67}, "ground_state": {"method": "r²SCAN+rVV10", "program": "dft", "energy_above_hull_meV_per_atom": 90, "band_gap_eV": 5.54, "magnetic_order": "none"}, "notes_on_the_results": {"notes": ["The gap with spin–orbit coupling is HSE06's, less the 0.01 eV that the coupling takes from the gap in r²SCAN on this structure.", "The remaining notes are on the crystal's structure and ground state.", "Its volume ends 6% smaller than in the measured structure from which it began. The calculation leaves out thermal and zero-point expansion."], "on_the_method": {"known_error": "In our tests on 19 crystals other than halides to which it gave over 6 eV, HSE06 missed the measured gap, mostly an edge of absorption, by 0.65 eV on average, and was usually too narrow."}}, "run_times": {"this_property": ["HSE06 single point with band energies (44 atoms, 18 k-points, bands at 8 k-points): 47 s on 16 vCPUs (AMD EPYC).", "r²SCAN single point, 2 runs (44 atoms): 9 s (24 k-points) and 18 s (90 k-points) on 16 vCPUs (AMD EPYC).", "r²SCAN single point with band energies, 3 runs (44 atoms, 24 k-points): from 11 s (bands at 15 k-points) to 30 s (bands at 109 k-points) on 16 vCPUs (AMD EPYC), summing to 61 s.", "r²SCAN+SOC single point with band energies (44 atoms, 24 k-points, with a search for the band edges over many further k-points): 35 s on 16 vCPUs (AMD EPYC).", "Together these used 45 vCPU-minutes.", "Of these, the runs added for a study of the band edges with spin–orbit coupling (methods run: r²SCAN, r²SCAN+SOC) used 33 vCPU-minutes.", "A calculation may also rest on runs that weren't added for it."]}}